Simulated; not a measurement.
{"formula": "Pb2O3", "space_group": "P2_1/c", "property": "relaxed structure and ground state", "method": {"name": "B3LYP", "program": "dft", "in_general": "The crystal is relaxed with density functional theory in a plane-wave PAW code, using B3LYP, a hybrid functional that was fitted to molecules, with a fifth of exact exchange, with spin. DFT starts from a learned potential's guess (PET-MAD or PET-OMat) where that lies near the starting structure, and from the starting structure too where the guess goes far. A few collinear magnetic orders are tried wherever a moment survives, and the relaxation keeps the starting symmetry unless such an order lowers it. All this is at 0 K, for perfectly ordered crystals, without zero-point energy, spin–orbit coupling, a Hubbard U or long-range dispersion forces. Here r²SCAN relaxes each crystal first and searches its magnetic orders. B3LYP then relaxes it again on a coarser k-mesh, and its energy is corrected to the usual mesh by the change that r²SCAN shows between the two. In HSE06, where we tested it, that leaves an error of about 2 meV per atom in an insulator, and up to 20 in a metal. Where both functionals give a crystal no moments and a gap of over 0.15 eV, and r²SCAN shows that the coarser mesh displaces its structure, that is corrected in the same way.", "caveats": ["Spin–orbit coupling, which is left out, may narrow this gap. In our tests on 186 insulators with lead, pooled over methods from PBE and r²SCAN to hybrids and G₀W₀, it took 0.3 eV off the gap in the median, and up to 1.4."]}, "values": {"volume_Å3_per_atom": 16.34, "density_g_per_cm3": 9.4, "formation_energy_eV_per_atom": -0.976, "band_gap_eV": 2.33, "least_direct_gap_eV": 2.52, "magnetic_order": "none"}, "structure": {"cell": {"a": 7.717, "b": 5.745, "c": 7.989, "beta": 112.67}, "sites": [["Pb", "4e", 0.0849, 0.2456, 0.1149], ["Pb", "4e", 0.3834, 0.7474, 0.8402], ["O", "4e", 0.0577, 0.0716, 0.3564], ["O", "4e", 0.1872, 0.5897, 0.5521], ["O", "4e", 0.3627, 0.129, 0.7532]], "relaxed_in": "B3LYP", "starting_structure": "a calculated one from the Materials Project", "before_relaxation": {"space_group": "P2_1/c", "cell": {"a": 7.601, "b": 5.681, "c": 7.851, "beta": 112.93}, "sites": [["Pb", "4e", 0.0886, 0.2456, 0.1171], ["Pb", "4e", 0.3877, 0.7417, 0.8539], ["O", "4e", 0.0663, 0.0675, 0.3596], ["O", "4e", 0.1906, 0.5912, 0.5504], ["O", "4e", 0.3687, 0.1269, 0.7651]]}}, "notes_on_the_results": {"notes": ["Relaxed Pb₂O₃: space group P2_1/c, 20 atoms in the primitive cell, 16.34 Å³ per atom, 9.40 g/cm³", "Neighbours: Pb1 has 6 O at 2.12 to 2.25 Å [PbO₆ octahedron, angles 80 to 97°]. Pb2 has 4 O (3 at 2.29 to 2.45 and 1 at 2.83 Å) [PbO₄, with angles of 83 to 162°; 2 more O at 3.15 to 3.16 Å]. O1 has 3 Pb (1 at 2.23 and 2 at 2.25 Å). O2 has 4 Pb (3 at 2.20 to 2.39 and 1 at 2.83 Å). O3 has 3 Pb (1 at 2.12, 1 at 2.29 and 1 at 2.45 Å). The shortest Pb–Pb distance is 3.35 Å.", "Formation energy: −0.976 eV per atom, from fcc Pb (space group Fm-3m) and O₂ molecules.", "Magnetism: no moments.", "r²SCAN had relaxed the crystal to 15.63 Å³ per atom.", "Band gap (B3LYP): 2.33 eV, indirect, from a point near k = (0, 0.11, 0) to the zone-boundary point k = (0.5, 0, 0). The least direct gap is 2.52 eV, at the zone-boundary point k = (0.5, 0, 0). Spin–orbit coupling, which is left out, may narrow this gap. In our tests on 186 insulators with lead, pooled over methods from PBE and r²SCAN to hybrids and G₀W₀, it took 0.3 eV off the gap in the median, and up to 1.4. On this structure r²SCAN's gap is 1.35 eV, and its least direct gap is 1.51 eV. Here k is in the reciprocal axes of the conventional cell."]}, "run_times": {"this_calculation": ["r²SCAN single point, 2 runs (20 atoms): 12 s (24 k-points) and 14 s (36 k-points, spin-polarised) on 4 vCPUs (AMD EPYC).", "r²SCAN single point, 2 runs (20 atoms): 9 s (192 k-points) and 12 s (120 k-points) on 16 vCPUs (AMD EPYC).", "r²SCAN relaxation (20 atoms, 36 k-points, 7 steps): 8 s on 16 vCPUs (AMD EPYC).", "B3LYP relaxation (20 atoms, 24 k-points, 8 steps): 82 s on 16 vCPUs (AMD EPYC).", "r²SCAN single point with band energies, 2 runs (20 atoms, 36 k-points): 10 s (bands at 50 k-points) and 13 s (bands at 93 k-points) on 16 vCPUs (Intel Xeon).", "B3LYP single point with band energies (20 atoms, 48 k-points, bands at 3 k-points): 34 s on 16 vCPUs (AMD EPYC).", "Together these used 47 vCPU-minutes."]}}